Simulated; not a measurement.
{"material": "amorphous Hf₅₆La₂₃Al₂₁ oxide", "nominal_atomic_percent": {"Al": 7.55, "Hf": 20.14, "La": 8.27, "O": 64.03}, "how_its_cells_were_made": "The learned potential PET-MAD-S 1.6 cooled 6 melts of about 100 atoms (starting temperature 4300 to 4500 K) at 95 to 99 K/ps, with its pressure corrected to DFT's, to 45% of their starting temperature, and then to 300 K in a few ps. VASP, in r²SCAN+rVV10 without spin, then relaxed each glass's atoms and volume at 0 K. Springs kept the hot anions from pairing. So fast a quench leaves more disorder than a real glass has, and the composition may really crystallise or unmix.", "cell": "Number 6 of 6. One cell's values scatter about the glass's.", "atoms_in_the_cell": {"Al": 8, "Hf": 20, "La": 8, "O": 64}, "structure": {"method": "A learned potential's quench, last relaxed in r²SCAN+rVV10 by our DFT code.", "cubic_cell_side_angstrom": 10.87, "positions_angstrom": {"Al": [[5.16, 0.99, 2.89], [1.86, 10.42, 6.43], [2.1, 6.38, 4.34], [9.29, 5.24, 6.07], [0.83, 1.22, 10.17], [10.57, 5.48, 2.95], [9.43, 1.17, 4.59], [3.77, 4.03, 8.89]], "Hf": [[2.22, 4.32, 0.63], [8.86, 5.34, 0.39], [10.79, 3.98, 8.96], [5.39, 4.87, 6.08], [0.63, 7.69, 1.36], [2.25, 6.32, 7.86], [5.43, 3.64, 0.59], [4.47, 1.58, 6.25], [6.93, 9.81, 4.04], [2.88, 8.99, 9.48], [5.91, 9.71, 0.9], [3.68, 3.52, 3.4], [10.87, 2.38, 1.89], [4.22, 1.12, 9.66], [8.17, 1.69, 10.36], [9.94, 0.44, 7.88], [6.73, 10.19, 8.37], [7.13, 7.54, 6.43], [5.86, 6.71, 9.48], [7.94, 2.75, 6.66]], "La": [[9.68, 7.78, 8.93], [9.21, 10.1, 1.46], [4.01, 8.66, 5.43], [10.38, 8.61, 4.9], [1.2, 3.1, 5.78], [5.41, 6.84, 2.65], [7.6, 3.8, 3.34], [2.33, 10.46, 2.47]], "O": [[3.63, 2.87, 10.67], [10.04, 4.77, 4.56], [1.91, 9.72, 4.8], [1.29, 7.83, 8.81], [7.35, 8.77, 2.09], [7.0, 4.76, 1.22], [9.35, 4.02, 7.39], [2.45, 1.16, 6.2], [3.97, 4.78, 1.62], [6.72, 8.22, 8.42], [2.25, 8.63, 0.58], [9.82, 1.6, 6.24], [2.22, 4.8, 9.47], [2.22, 7.0, 5.99], [8.67, 9.74, 7.8], [9.2, 6.89, 6.65], [0.8, 4.93, 7.32], [0.24, 10.02, 6.94], [0.71, 0.67, 1.08], [8.93, 3.51, 10.05], [9.97, 0.54, 9.93], [7.38, 10.45, 10.43], [9.77, 4.09, 2.04], [5.13, 4.81, 9.8], [6.36, 9.43, 6.19], [0.54, 6.87, 3.7], [10.85, 1.78, 3.79], [3.01, 9.61, 7.47], [7.93, 2.05, 4.75], [6.0, 2.97, 6.77], [9.57, 6.56, 1.86], [7.95, 8.07, 4.63], [2.34, 0.28, 9.79], [0.22, 9.18, 2.61], [10.25, 8.53, 0.09], [7.84, 6.55, 10.11], [1.12, 5.68, 1.55], [5.49, 0.58, 4.74], [6.14, 2.03, 10.42], [6.41, 5.9, 7.59], [8.93, 1.68, 1.35], [4.86, 9.96, 9.8], [4.42, 0.19, 1.33], [8.99, 10.45, 4.1], [5.1, 9.16, 3.31], [3.48, 1.51, 3.45], [0.69, 2.99, 10.76], [5.52, 2.68, 2.4], [7.99, 1.36, 8.22], [3.88, 3.32, 5.44], [0.48, 2.01, 8.43], [3.33, 7.22, 3.49], [5.53, 6.87, 5.4], [5.44, 7.74, 0.41], [1.89, 3.11, 2.18], [10.43, 5.68, 9.98], [7.62, 4.66, 5.62], [6.73, 0.25, 2.41], [5.41, 4.72, 3.97], [5.29, 0.6, 7.86], [3.89, 7.32, 8.89], [3.72, 2.43, 8.19], [2.12, 4.65, 4.23], [3.81, 5.04, 7.4]]}}, "density": {"method": "The volume that VASP's r²SCAN+rVV10 gave after the learned potential's quench.", "known_error": "It was 4% from the measured density (root mean square) in 45 oxide glasses and dense films.", "g_per_cm3": 7.65}, "thermal_conductivity": {"method": "Calculated by the harmonic theory of Allen and Feldman, in r²SCAN+rVV10 without spin, by our plane-wave PAW DFT code. That relaxed the cell's atoms again at its volume, to 0.003 eV/Å, and found its force constants by perturbation theory, at 500 eV and Γ. They were interpolated to 4×4×4 wavevectors, with the long-ranged forces of the Born charges. A mode's diffusivity sums its couplings to the others by the heat flux, and we gave that sum's delta function a Gaussian's standard deviation of 1.1 meV, which is four spacings of the lower half of the modes. The modes have Bose–Einstein statistics, and the structure is frozen at every temperature. Anharmonicity, the long free paths of sound waves, any electrons' heat and a film's interfaces are left out.", "known_error": "It usually reads low, and it failed its check on films. For about 55 bulk oxide glasses at room temperature, it gave a median 0.8 of the measured value, and 0.65 to 1.1 for eight in ten. About a quarter of those were measured as diffusivities, which we multiplied by our own heat capacities. For 19 oxide and nitride films the median was 0.8 too, but that range was 0.5 to 1.6, and it predicted the changes between one laboratory's films no better than assuming none. In–Zn and In–Ga–Zn oxides read 0.45 to 0.75, and no oxide of Hf or Zr could be checked. Other temperatures are nearly unchecked, and the cold values can be much lower still, as Si₃N₄'s was at 100 K.", "at_300_k_w_per_m_k": 0.796, "along_x_y_and_z_at_300_k_w_per_m_k": [0.785, 0.797, 0.807], "by_temperature_w_per_m_k": {"100 K": 0.387, "150 K": 0.537, "200 K": 0.652, "250 K": 0.736, "300 K": 0.796, "400 K": 0.872, "500 K": 0.914, "600 K": 0.939}}, "dielectric_response": {"method": "Perturbation theory in r²SCAN+rVV10 by our DFT code, on a shifted 2×2×2 mesh, with the ions' part from the harmonic modes at Γ. One soft mode can dominate that part in a cell.", "known_error": "These weren't themselves checked against measurements. In 356 oxide cells both constants were a median 2% above those of a method in VASP, whose static constant erred by about 25% against measured oxides. That one was 1.6 to 1.8 times too high for five of nine films with much La or Zr, and only 0.4 to 0.6 of the four highest measured constants, those of Nb₂O₅, SrTa₂O₆, LaLuO₃ and a bismuth borate.", "electronic_dielectric_constant": 4.05, "static_dielectric_constant": 19.2, "mean_born_charges_e": {"Al": 2.86, "Hf": 4.87, "La": 4.21, "O": -2.41}}, "run_times": ["r²SCAN+rVV10 relaxation, perturbation theory with a field and Allen–Feldman sums in our DFT code (100 atoms): 736 s on 16 vCPUs (AMD EPYC)."]}